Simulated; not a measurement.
{"formula": "NaI2", "space_group": "C2/c", "property": "optical response and colour of a metal", "method": {"name": "r²SCAN+rVV10", "program": "dft", "known_error": "In our tests on 21 metals, its reflectance near 633 nm missed the measured one by 4 percentage points in the median, but by 19 to 28 in copper, TiN and AuAl₂, and in an earlier test by 38 in VN."}, "notes": ["The spectrum is that of independent particles, without local fields or spin–orbit coupling. The free electrons' damping isn't calculated, but taken as 0.1 eV. The transitions between bands are smeared by 0.1 eV, and their lifetimes, which would smooth peaks and dips, are left out.", "The lowest plasmon is taken as the first energy at which ε₁ rises through zero with an ε₂ under 2, or under 5 if that zero is sharp. The strongest peak of energy loss can lie far higher."], "caution": "The crystal's structure or ground state is in some doubt; see the notes after the results.", "values": {"unscreened_plasma_energy_of_free_electrons_eV": 4.44, "least_unscreened_plasma_energy_over_polarisations_eV": 0.02, "polarisation_of_plasmon_and_onset": "in the direction in which the crystal conducts best", "lowest_plasmon_eV": 4.01, "interband_onset_eV": 6.16, "width_of_clear_window_above_plasmon_eV": 2.15, "reflectance_percent": {"450 nm": 34, "550 nm": 35, "633 nm": 35, "650 nm": 35}, "permittivity_at_633_nm": {"ε1": -1.7, "ε2": 0.42}, "interband_ε2": {"0.5 eV": 0.06, "0.75 eV": 0.02, "1 eV": 0.01, "1.25 eV": 0.01, "1.5 eV": 0.05, "2 eV": 0.16, "3 eV": 0.13, "5 eV": 0.03}, "plasmonic_quality_−ε1/ε2_at_633_nm": 4.1, "colour_CIELAB": {"L*": 66, "a*": -1, "b*": 1, "C*": 2}, "sunlight_absorbed_by_an_opaque_piece_percent": 56, "daylight_through_a_10_nm_film_percent": 80, "width_of_hyperbolic_range_eV": 3.64, "absorption_of_a_small_sphere_in_water_um2_per_um3": {"400 to 700 nm": 43, "700 to 1350 nm": 8.7}, "mean_interband_ε2_from_800_to_2500_nm": 0.02}, "structure": {"cell": {"a": 12.149, "b": 4.506, "c": 8.641, "beta": 111.35}, "sites": [["Na", "4e", 0, 0.1141, 0.25], ["I", "8f", 0.1294, 0.3759, 0.0101]], "relaxed_in": "r²SCAN+rVV10", "starting_structure": "a calculated one from the Alexandria database"}, "ground_state": {"method": "r²SCAN+rVV10", "program": "dft", "energy_above_hull_meV_per_atom": 78, "magnetic_order": "none"}, "notes_on_the_results": {"notes": ["A reflectance is a flat surface's at normal incidence, and the colour is that of its mirror reflection in daylight. They and ε are means over polarisations. The film is free-standing, and the sunlight is AM1.5G. The sphere is far smaller than the wavelength, and a value for a range is a mean over photon energy.", "The crystal is so anisotropic that the film is calculated from the whole tensor of ε, and not from its mean. The film's value is the daylight that passes through flat grains which are much wider than the wavelength, averaged over all their orientations, for unpolarised light that falls face on. A single crystal 10 nm thick would pass 54 to 98%, depending on its orientation. A film whose grains are far smaller than its thickness would pass 72%, by Bruggeman's effective medium. We haven't tested either model of the grains against a measured film, and grains of a size between them can give a value outside both.", "The free electrons' plasma energy is 4.44 eV (7.2 along a, 2.7 along b and 0.0 perpendicular to the ab plane). The plasmon is given for light polarised in the direction in which the crystal conducts best. With the transitions between bands, the lowest plasmon lies at 4.01 eV, where that polarisation's ε₁ rises through zero and ε₂, with the free electrons' part, is 0.14.", "Up to 8 eV, the mean ε₂ of the transitions between bands has local peaks of 0.21 at 2.7 eV and 6.8 at 7.4 eV. For light polarised in the direction in which the crystal conducts best, the ε₂ of the transitions between bands first reaches 1 at 6.16 eV. It stays under 1 from the plasmon up to 6.16 eV, which is a clear window of 2.15 eV.", "At 633 nm, by axis, ε is −10 + 1.1i along a, 1.7 + 0.16i along b and 3.6 + 0.04i perpendicular to the ab plane. Depending on the polarisation, the reflectance runs from 2 to 94%, a contrast of 93 points by the unrounded values.", "Between 0.5 and 5 eV, a small sphere of it in water absorbs with its most prominent peak at 2.91 eV, where its cross-section for each volume is 156 μm² per μm³ and ε is −3.4 + 0.63i for the polarisation that absorbs most. The sphere's plasmon needs ε₁ near −3.5 and a small ε₂.", "From 0.3 eV, the lowest energy that is looked at, to 3.94 eV the crystal is hyperbolic: ε₁ is negative for one polarisation and positive for another, and in both larger in size than ε₂. The loss matters least at 1.46 eV, where ε is −21 + 1.7i along a and 3.5 + 0.01i perpendicular to the ab plane. Its upper end is set by the negative ε₁, and just beyond it ε is −0.14 + 0.14i along a.", "The remaining notes are on the crystal's structure and ground state.", "In our runs, under 1% of the halogen-rich crystals that began from a measured structure were metals without moments. So the real crystal may distort, split its valences or take moments, and have a gap, though HSE06 seldom opened one in such a metal's own structure."]}, "run_times": {"this_property": ["r²SCAN+rVV10 single point with independent-particle optics (6 atoms, 288 k-points, 103 bands, k·p interpolation between the k-points): 2.9 min on 4 vCPUs (Intel Xeon)."]}}